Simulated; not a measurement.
{"subject": "Diffusion of one Mo adatom on Mo(110) with Ir in a quarter of its top layer", "series": ["Adatoms on Mo(110) with Ir in a quarter of its top layer, in which the adatom changes", "Mo adatoms on Mo(110), with a solute in a quarter of its top layer, in which the solute changes"], "substrate": "The cell has Ir₄Mo₆₀ and one adatom, in 10.89 × 10.89 Å at 109°, and is 22.2 Å high. It was cut from the bcc crystal (a = 3.143 Å in r²SCAN+rVV10), with close-packed rows along x, and its lowest 32 atoms are held. The added element's arrangement is a chosen model, p(2×2), and wasn't compared with others, such as mixed, clustered or misfitted ones. The clean slab was relaxed in each semilocal method, also from one random shake, which found nothing lower by over 0.02 eV. No other reconstruction was tried, whatever the real face does.", "method": {"r²SCAN+rVV10": "Plane-wave PAW in the DFT code, with a cutoff of 570 eV (the middle of a smooth one), 3 × 3 k-points centred on Γ, Gaussian smearing of 0.15 eV extrapolated to zero, and a dipole correction. Spin is collinear, with a free moment. Each site and saddle is converged to 0.03 eV/Å on DFT's own forces, and each saddle's DFT curvature along its path is negative or nearly zero, unless a doubt says otherwise. Forces had an SCF tolerance of 1e-6 eV an atom, which is looser than the default. Each energy had the default, and the program's search for lower electronic states.", "PBEsol": "Converged in the same way at its own lattice constant (-0.4%), with a cutoff of 420 eV. Its points began at r²SCAN+rVV10's, and it had no search of its own for other sites or paths.", "RPBE": "Converged in the same way at its own lattice constant (+1.0%), with a cutoff of 420 eV. Its points began at r²SCAN+rVV10's, and it had no search of its own for other sites or paths.", "search": "The learned potential PET-MAD-S v1.6.0 and then PET-OMat-S v1.0.0, corrected to this case's 39 r²SCAN+rVV10 points, proposed the structures. From 14 unlike places it found 2 sites and traced 5 paths between sites, and 6 exchanges with one surface atom, of which DFT followed the lowest if it came within about 0.6 eV of the hops. Every energy here is DFT's, but which sites a saddle joins, and the stability of each point in other directions, rest on that corrected potential.", "left_out": "The energies have no zero-point or thermal part, and no spin–orbit coupling. The cell is neutral, and the surface has no defects but those named."}, "known_errors": ["No measurement on a strained, capped, alloyed or partly covered metal was compared. Against 87 measured barriers on flat faces, mostly of metals, r²SCAN+rVV10's median error is 26% (0.08 eV), more often too high than too low, which misses our mark of 20%. Between cases that share an adatom or a substrate and differ by over 0.1 eV, it has the right order in 169 of 186 pairs, with a mean error of 47% of the mean difference. The measurements have errors too, and those of different laboratories sometimes differ severalfold. On the 67 that all three have, the median errors are 25% in r²SCAN+rVV10, 26% in PBEsol and 19% in RPBE.", "Against 26 measured adsorption energies of metal atoms, nearly all on metals, r²SCAN+rVV10's median error is 26% (0.53 eV; always guessing the measured median gives 15%), and it binds too strongly in 21. That misses our mark of 10%.", "A harder search from other starts, begun on another potential, was made for 24 random cases of this sort. It changed none of 31 barriers by over 0.03 eV, and 2 more had a value in only one of the searches. Rearranged structures are only met by chance, and it met one over 0.1 eV below the usual search's lowest in 1 of those cases. In one its lowest site was 1.6 eV (20%) higher.", "In 15 random cases on flat metals, two more layers with a finer k-mesh and more vacuum changed barriers by a mean of 0.01 eV (2% of their mean size) and at most 0.03 eV, and adsorption energies by a mean of 0.04 eV (1% or less of their mean size) and at most 0.14 eV. In 1 case the larger cell gave no barrier. In one more the two cells' lowest sites were unlike structures, 2.8 eV apart.", "In 11 random cases on flat metals, a wider cell changed barriers by a mean of 0.01 eV (3% of their mean size) and at most 0.07 eV, and adsorption energies by a mean of 0.04 eV (1% of their mean size) and at most 0.11 eV. In one more the two cells' lowest sites were unlike structures, 1.1 eV apart."], "meanings": "An adsorption energy is from the clean slab and the free atom, and is negative where the atom binds. A barrier for hopping is the highest saddle on the lowest route that was found from the adatom's lowest site to a copy of it, less that site's energy. A structure counts as rearranged, and not as a site, if an atom of the slab has left its place, or if the adatom lies over 2 Å below where it would touch the slab from above (by covalent radii). In an exchange the adatom takes a surface atom's place, and that atom becomes the adatom. Its barrier also counts from the lowest site.", "energies_eV": {"barrier for hopping, in the easiest direction": {"r²SCAN+rVV10": 1.102, "PBEsol": 1.118, "RPBE": 1.017}, "barrier for exchange with a surface atom": {"r²SCAN+rVV10": 1.795, "PBEsol": 1.661, "RPBE": 1.522}, "adsorption energy": {"r²SCAN+rVV10": -5.091, "PBEsol": -6.192, "RPBE": -4.901}}, "agreement_between_methods": ["The barrier for hopping spans 0.101 eV among these 3 methods, or 9% of their mean size.", "The adsorption energy spans 1.291 eV among these 3 methods, or 24% of their mean size.", "Of the easiest hop and exchange, the easiest hop is lower in r²SCAN+rVV10, PBEsol and RPBE.", "They agree on the sign of each energy that more than one of them gives."], "rates_per_second": {"about": "At 25, 100, 250 and 400 °C, for crossing one copy of that saddle from the site that its barrier counts from, by transition-state theory with no tunnelling or recrossing. Every method takes r²SCAN+rVV10's prefactors, which treat the adatom alone, on a held slab, as a quantum harmonic oscillator. The prefactors haven't been checked against measurements, and an error of 0.1 eV in a barrier changes a rate 49-fold at 25 °C and 5.6-fold at 400 °C.", "hopping, in the easiest direction": {"prefactor": "3.2e12, 3.2e12, 3.2e12, 3.2e12 (from vibrations of 2.8, 4.4 and 6.6 THz at the site, and 3.6 and 7.2 THz across the saddle)", "r²SCAN+rVV10": "7.6e-7, 4.2e-3, 7.7e1, 1.8e4", "PBEsol": "4.1e-7, 2.6e-3, 5.4e1, 1.4e4", "RPBE": "2.1e-5, 5.9e-2, 5.1e2, 7.8e4", "fastest_over_slowest": "51, 23, 9.4, 5.7"}, "exchange with a surface atom": {"prefactor": "3.2e12, 3.2e12, 3.2e12, 3.2e12 (assumed to be that for hopping in the easiest direction, so these rates may be tenfold off or more)", "r²SCAN+rVV10": "1.5e-18, 1.8e-12, 1.6e-5, 1.2e-1", "PBEsol": "2.7e-16, 1.2e-10, 3.2e-4, 1.2e0", "RPBE": "6.0e-14, 8.9e-9, 7.0e-3, 1.3e1", "fastest_over_slowest": "4.1e4, 4.9e3, 4.3e2, 1.1e2"}}, "routes_in_r²SCAN+rVV10": {"barrier for hopping, in the easiest direction": "Routes of this height span the whole plane. On the corrected potential one of them has 2 moves, of 3.0 and 2.5 Å, and advances by (1.8, -5.1) Å.", "barrier for exchange with a surface atom": "On the corrected potential the Ir atom that is pushed out ends 3.2 Å from where the adatom was."}, "sites_and_saddles_in_r²SCAN+rVV10": {"lowest site": {"place": "a long bridge (the lattice's own site)", "nearest_neighbours_A": "1 Ir at 2.42, 1 Mo at 2.43, 2 Mo at 2.60", "height_over_the_clean_slab's_outermost_atom_A": 1.54, "most_displaced_atom_of_the_slab": "Ir, by 0.33 Å", "adatom's_Bader_charge_e": 0.13, "adatom's_Hirshfeld_moment_muB": 0.0, "change_in_the_work_function_eV": -0.4, "atoms_around_the_adatom_A": "Mo 0.00 0.00 0.00; Ir 1.07 1.51 -1.56; Mo -1.06 -1.51 -1.59; Mo 1.66 -1.34 -1.49; Mo -1.81 1.12 -1.49; Mo -0.02 -0.03 -3.69; Mo 3.64 1.22 -1.54; Mo -0.07 3.84 -1.54"}, "saddle of the hop": {"energy_over_the_lowest_site_eV": 1.102, "place": "a short bridge", "nearest_neighbours_A": "1 Mo at 2.25, 1 Mo at 2.38", "height_over_the_clean_slab's_outermost_atom_A": 1.75, "most_displaced_atom_of_the_slab": "Mo, by 0.19 Å", "adatom's_Bader_charge_e": 0.06, "adatom's_Hirshfeld_moment_muB": 0.0, "change_in_the_work_function_eV": -0.37, "adatom's_rough_share_of_the_motion_along_the_path": 0.89, "atoms_around_the_adatom_A": "Mo 0.00 0.00 0.00; Mo 0.42 -1.35 -1.75; Mo -0.53 1.43 -1.83; Mo 2.10 1.21 -1.62; Ir -2.34 -1.17 -1.81; Mo -3.22 1.33 -1.70; Ir 3.22 -1.28 -1.87; Mo 1.33 0.03 -3.90"}, "saddle of the exchange": {"energy_over_the_lowest_site_eV": 1.795, "nearest_neighbours_A": "1 Mo at 2.43, 1 Ir at 2.45, 2 Mo at 2.46", "height_over_the_clean_slab's_outermost_atom_A": 0.97, "most_displaced_atom_of_the_slab": "Ir, by 1.66 Å, with its neighbours 1 Mo at 2.45, 3 Mo at 2.50 Å", "adatom's_Bader_charge_e": 0.05, "adatom's_Hirshfeld_moment_muB": 0.0, "change_in_the_work_function_eV": 0.05, "adatom's_rough_share_of_the_motion_along_the_path": 0.26, "atoms_around_the_adatom_A": "Mo 0.00 0.00 0.00; Mo -1.26 -1.78 -1.08; Ir 1.41 2.00 0.05; Mo 1.66 -1.52 -0.99; Mo -1.99 1.06 -1.00; Mo -0.18 -0.25 -3.10; Mo 3.45 1.01 -1.01; Mo -0.20 3.60 -1.01; Mo 2.51 -0.22 -3.15; Mo -1.05 2.29 -3.15"}, "end of the exchange": {"nearest_neighbours_A": "1 Ir at 2.45, 1 Mo at 2.63, 1 Mo at 2.64, 1 Mo at 2.66, 2 Mo at 2.74, 1 Mo at 2.77", "height_over_the_clean_slab's_outermost_atom_A": 0.03, "most_displaced_atom_of_the_slab": "Ir, by 2.46 Å, with its neighbours 1 Mo at 2.44, 1 Mo at 2.45, 2 Mo at 2.71 Å", "place": "in the place of the atom that it pushed out", "adatom's_Bader_charge_e": 0.15, "adatom's_Hirshfeld_moment_muB": 0.0, "change_in_the_work_function_eV": -0.13, "atoms_around_the_adatom_A": "Mo 0.00 0.00 0.00; Ir 1.03 1.46 1.68; Mo 0.95 -2.46 -0.05; Mo -2.63 0.07 -0.05; Mo -0.84 -1.19 -2.23; Mo 2.74 0.15 0.02; Mo -0.77 2.63 0.02; Mo 0.99 1.40 -2.18; Mo -1.77 -2.51 -0.12; Mo 1.87 -1.15 -2.19; Mo -1.71 1.38 -2.19; Mo 2.02 2.86 -0.05"}, "other site 1": {"energy_over_the_lowest_site_eV": 0.082, "place": "0.3 Å from a long bridge (the lattice's own site)", "nearest_neighbours_A": "2 Mo at 2.32", "height_over_the_clean_slab's_outermost_atom_A": 1.75, "most_displaced_atom_of_the_slab": "Ir, by 0.13 Å", "adatom's_Bader_charge_e": 0.1, "adatom's_Hirshfeld_moment_muB": 0.0, "change_in_the_work_function_eV": -0.42, "atoms_around_the_adatom_A": "Mo 0.00 0.00 0.00; Mo 0.61 1.47 -1.69; Mo -1.18 -1.07 -1.69; Ir 1.63 -1.15 -1.79; Mo -2.10 1.48 -1.76; Mo -0.24 0.17 -3.92; Mo 3.39 1.48 -1.83; Mo -0.27 -3.69 -1.83"}}, "clean_surface": {"work_function_eV": {"r²SCAN+rVV10": 4.73, "PBEsol": 4.71, "RPBE": 4.44}, "top_layer's_d_band_centre_from_the_Fermi_level_eV": {"r²SCAN+rVV10": {"Ir": -2.23, "Mo": -0.3}}}, "free_atom": {"moment_muB": {"r²SCAN+rVV10": 6.0, "PBEsol": 6.0, "RPBE": 6.0}}, "run_times": ["r²SCAN+rVV10 relaxation of a bulk metal in the DFT code (1 atoms): 9 s on 8 vCPUs (AMD EPYC).", "r²SCAN+rVV10 relaxation of a clean slab (64 atoms): 574 s on 16 vCPUs (AMD EPYC).", "search for sites and paths on the learned potential PET-MAD-S v1.6.0 (65 atoms): 503 s on 8 vCPUs (AMD EPYC).", "r²SCAN+rVV10 single points that steer the search in the DFT code, 8 runs (65 atoms): 81 to 663 s each on 16 vCPUs (AMD EPYC, Intel Xeon).", "search for sites and paths on the learned potential PET-OMat-S v1.0.0, corrected to the DFT points so far, 8 runs (65 atoms): 117 to 689 s each on 8 vCPUs (AMD EPYC).", "r²SCAN+rVV10 points that settle a minimum, and its search for lower states, in the DFT code, 2 runs (65 atoms): 716 to 1,401 s each on 16 vCPUs (AMD EPYC, Intel Xeon).", "r²SCAN+rVV10 points that settle a saddle, and its search for lower states, in the DFT code, 3 runs (65 atoms): 1,037 to 4,083 s each on 16 vCPUs (AMD EPYC, Intel Xeon).", "r²SCAN+rVV10 single point of a clean slab, with the search for lower states, in the DFT code (64 atoms): 1,378 s on 16 vCPUs (Intel Xeon).", "r²SCAN+rVV10 states of a free atom in the DFT code (1 atoms): 34 s on 8 vCPUs (AMD EPYC).", "r²SCAN+rVV10 single points for the adatom's vibrations in the DFT code, 2 runs (65 atoms): 347 to 368 s each on 16 vCPUs (AMD EPYC, Intel Xeon).", "PBEsol relaxation of a bulk metal in the DFT code (1 atoms): 7 s on 8 vCPUs (AMD EPYC).", "PBEsol relaxation of a clean slab, 2 runs (64 atoms): 46 to 212 s each on 16 vCPUs (AMD EPYC).", "PBEsol single point of a clean slab, with the search for lower states, in the DFT code (64 atoms): 248 s on 16 vCPUs (Intel Xeon).", "PBEsol states of a free atom in the DFT code (1 atoms): 10 s on 8 vCPUs (AMD EPYC).", "PBEsol points that settle a minimum, and its search for lower states, in the DFT code, 2 runs (65 atoms): 270 to 314 s each on 16 vCPUs (AMD EPYC, Intel Xeon).", "PBEsol points that settle a saddle, and its search for lower states, in the DFT code, 2 runs (65 atoms): 450 to 669 s each on 16 vCPUs (Intel Xeon).", "RPBE relaxation of a bulk metal in the DFT code (1 atoms): 7 s on 8 vCPUs (AMD EPYC).", "RPBE relaxation of a clean slab, 2 runs (64 atoms): 26 to 262 s each on 16 vCPUs (AMD EPYC).", "RPBE single point of a clean slab, with the search for lower states, in the DFT code (64 atoms): 387 s on 16 vCPUs (AMD EPYC).", "RPBE states of a free atom in the DFT code (1 atoms): 9 s on 8 vCPUs (AMD EPYC).", "RPBE points that settle a minimum, and its search for lower states, in the DFT code, 2 runs (65 atoms): 293 to 556 s each on 16 vCPUs (AMD EPYC, Intel Xeon).", "RPBE points that settle a saddle, and its search for lower states, in the DFT code, 2 runs (65 atoms): 352 to 1,137 s each on 16 vCPUs (AMD EPYC).", "r²SCAN+rVV10 points that settle a minimum, and its search for lower states, in the DFT code (65 atoms): 58 s on one H100.", "PBEsol points that settle a saddle, and its search for lower states, in the DFT code (65 atoms): 37 s on one H100.", "RPBE points that settle a saddle, and its search for lower states, in the DFT code (65 atoms): 40 s on one H100."]}